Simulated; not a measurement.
{"series": "Crystals in I4/mmm with 2 Zr and 1 X in the primitive cell: Hall coefficients", "what_changes": "the element X, and at times its site or the structure's type", "about": "These values are gathered from the members' own records, and the series may have further members that aren't given here. A pair of members is compared in the methods that have both. The methods disagree on it if two put it in opposite orders, each by more than any stated margin, and it's otherwise too close to tell if one is within that margin. Signs are counted likewise. A percentage is null where the mean size is within the margin. Agreement between methods doesn't show that they're right.", "quantities": [{"quantity": "the mean weak-field Hall coefficient at 295 K, for equal mean free paths, in 1e-10 m³/C", "methods_and_checks": ["Plane-wave PAW DFT, on perfect crystals at zero pressure, some of which may really be disordered, or stable only at another pressure or temperature. The main method is r²SCAN. Every method takes the main one's 0 K lattice. The transport is semiclassical, and the scattering isn't calculated: all states are assumed to have equal paths. The mean is a third of the Hall tensor's trace, and is negative for electrons. Our Hall coefficients missed their lab check, which was fixed beforehand for equal paths. In 15 nonmagnetic compounds at room temperature, two of them silicides and none an aluminide, the main method's differed from the measured ones by a median 59%, with one sign wrong, and 5 of 14 elements' signs were wrong too. For equal times the compounds' differed by 57%, with no sign wrong. With the phonons' own scattering they differed by 39%, with no sign wrong, in the 14 that gave a value. Most of the measurements are of films or were read off figures, and three doubtful ones were left out. Other studies of three of our worst misses, which we looked for only afterwards, differ from those used by up to tenfold and lie nearer to ours, so these figures may overstate our errors up to twofold."], "members": [{"member": "Zr2Cu (I4/mmm)", "note": "Its lattice has imaginary harmonic phonons at 295 K in PBEsol, of up to 0.49i meV. Whether the real crystal keeps this structure wasn't calculated. The mean Hall coefficient's sign depends on the scattering: r²SCAN's for equal paths is the opposite of that for equal times and the phonons' own scattering in r²SCAN and RPBE, and so may be wrong.", "r²SCAN": -3.14, "PBEsol": -3.55, "LAK": -2.66, "HSE06": -2.62, "r²SCAN with spin–orbit coupling": -3.2}, {"member": "Zr2Zn (I4/mmm)", "note": "In HSE06 the program warned of a possible lower state, with a gap or unpaired spins, though true metals can get that warning too. None was searched for. Its lattice has imaginary harmonic phonons at 295 K in PBEsol, of up to 3.1i meV. Whether the real crystal keeps this structure wasn't calculated.", "r²SCAN": -1.52, "PBEsol": -0.759, "LAK": -3.16, "HSE06": -3.87, "r²SCAN with spin–orbit coupling": -1.59}, {"member": "Zr2Pd (I4/mmm)", "note": "In HSE06 the program warned of a possible lower state, with a gap or unpaired spins, though true metals can get that warning too. None was searched for.", "r²SCAN": 1.37, "PBEsol": 1.29, "LAK": 1.41, "HSE06": 1.57, "r²SCAN with spin–orbit coupling": 1.37}, {"member": "Zr2Ag (I4/mmm)", "note": "The mean Hall coefficient's sign depends on the scattering: r²SCAN's for equal paths is the opposite of that for equal times and the phonons' own scattering in r²SCAN, PBEsol and RPBE, and so may be wrong. In r²SCAN its bands' parts of the mean Hall coefficient for equal paths nearly cancel, so unequal scattering could change even its sign.", "r²SCAN": -0.529, "PBEsol": -1.5, "LAK": 0.778, "HSE06": 3.29, "r²SCAN with spin–orbit coupling": -0.457}, {"member": "Zr2Cd (I4/mmm)", "note": "In HSE06 the program warned of a possible lower state, with a gap or unpaired spins, though true metals can get that warning too. None was searched for. For a field along at least one axis, the Hall coefficient's sign depends on the scattering.", "r²SCAN": 2.85, "PBEsol": 2.09, "LAK": 3.24, "HSE06": 3.55, "r²SCAN with spin–orbit coupling": 2.85}, {"member": "Zr2Au (I4/mmm)", "note": "Its lattice has imaginary harmonic phonons at 295 K in r²SCAN, PBEsol and RPBE, of up to 3.8i meV. Whether the real crystal keeps this structure wasn't calculated.", "r²SCAN": 3.59, "PBEsol": 0.713, "LAK": 4.8, "HSE06": 5.48, "r²SCAN with spin–orbit coupling": 3.94}], "agreement": {"margin": 0.05, "all methods": {"on_each_member's_sign": {"agree": 5, "disagree": 1}, "on_each_pair's_order": {"agree": 10, "disagree": 5}}, "PBEsol against r²SCAN": {"on_each_member's_sign": {"agree": 6, "disagree": 0}, "on_each_pair's_order": {"agree": 12, "disagree": 3}, "mean_difference": -0.723, "mean_absolute_difference_as_percent_of_the_mean_size": 45.1, "mean_absolute_difference_in_changes_between_members_as_percent_of_their_mean_size": 43.6}, "LAK against r²SCAN": {"on_each_member's_sign": {"agree": 5, "disagree": 1}, "on_each_pair's_order": {"agree": 14, "disagree": 1}, "mean_difference": 0.298, "mean_absolute_difference_as_percent_of_the_mean_size": 39.0, "mean_absolute_difference_in_changes_between_members_as_percent_of_their_mean_size": 37.7}, "HSE06 against r²SCAN": {"on_each_member's_sign": {"agree": 5, "disagree": 1}, "on_each_pair's_order": {"agree": 13, "disagree": 2}, "mean_difference": 0.796, "mean_absolute_difference_as_percent_of_the_mean_size": 72.9, "mean_absolute_difference_in_changes_between_members_as_percent_of_their_mean_size": 74.2}, "r²SCAN with spin–orbit coupling against r²SCAN": {"on_each_member's_sign": {"agree": 6, "disagree": 0}, "on_each_pair's_order": {"agree": 15, "disagree": 0}, "mean_difference": 0.0487, "mean_absolute_difference_as_percent_of_the_mean_size": 4.2, "mean_absolute_difference_in_changes_between_members_as_percent_of_their_mean_size": 5.1}}}, {"quantity": "the mean weak-field Hall coefficient at 295 K, for equal relaxation times, in 1e-10 m³/C", "methods_and_checks": ["Plane-wave PAW DFT, on perfect crystals at zero pressure, some of which may really be disordered, or stable only at another pressure or temperature. The main method is r²SCAN. Every method takes the main one's 0 K lattice. The transport is semiclassical, and the scattering isn't calculated: all states are assumed to have equal times. The mean is a third of the Hall tensor's trace, and is negative for electrons. Our Hall coefficients missed their lab check, which was fixed beforehand for equal paths. In 15 nonmagnetic compounds at room temperature, two of them silicides and none an aluminide, the main method's differed from the measured ones by a median 59%, with one sign wrong, and 5 of 14 elements' signs were wrong too. For equal times the compounds' differed by 57%, with no sign wrong. With the phonons' own scattering they differed by 39%, with no sign wrong, in the 14 that gave a value. Most of the measurements are of films or were read off figures, and three doubtful ones were left out. Other studies of three of our worst misses, which we looked for only afterwards, differ from those used by up to tenfold and lie nearer to ours, so these figures may overstate our errors up to twofold."], "members": [{"member": "Zr2Cu (I4/mmm)", "note": "Its lattice has imaginary harmonic phonons at 295 K in PBEsol, of up to 0.49i meV. Whether the real crystal keeps this structure wasn't calculated. The mean Hall coefficient's sign depends on the scattering: r²SCAN's for equal paths is the opposite of that for equal times and the phonons' own scattering in r²SCAN and RPBE, and so may be wrong.", "r²SCAN": 0.31, "PBEsol": -0.37, "LAK": 0.979, "HSE06": 0.852, "r²SCAN with spin–orbit coupling": 0.144}, {"member": "Zr2Zn (I4/mmm)", "note": "In HSE06 the program warned of a possible lower state, with a gap or unpaired spins, though true metals can get that warning too. None was searched for. Its lattice has imaginary harmonic phonons at 295 K in PBEsol, of up to 3.1i meV. Whether the real crystal keeps this structure wasn't calculated.", "r²SCAN": -2.8, "PBEsol": -1.42, "LAK": -3.44, "HSE06": -3.61, "r²SCAN with spin–orbit coupling": -2.96}, {"member": "Zr2Pd (I4/mmm)", "note": "In HSE06 the program warned of a possible lower state, with a gap or unpaired spins, though true metals can get that warning too. None was searched for.", "r²SCAN": 0.519, "PBEsol": 0.371, "LAK": 0.588, "HSE06": 0.765, "r²SCAN with spin–orbit coupling": 0.524}, {"member": "Zr2Ag (I4/mmm)", "note": "The mean Hall coefficient's sign depends on the scattering: r²SCAN's for equal paths is the opposite of that for equal times and the phonons' own scattering in r²SCAN, PBEsol and RPBE, and so may be wrong. In r²SCAN its bands' parts of the mean Hall coefficient for equal paths nearly cancel, so unequal scattering could change even its sign.", "r²SCAN": 3.71, "PBEsol": 2.87, "LAK": 4.41, "HSE06": 5.32, "r²SCAN with spin–orbit coupling": 3.76}, {"member": "Zr2Cd (I4/mmm)", "note": "In HSE06 the program warned of a possible lower state, with a gap or unpaired spins, though true metals can get that warning too. None was searched for. For a field along at least one axis, the Hall coefficient's sign depends on the scattering.", "r²SCAN": 4.25, "PBEsol": 3.97, "LAK": 4.88, "HSE06": 5.3, "r²SCAN with spin–orbit coupling": 4.23}, {"member": "Zr2Au (I4/mmm)", "note": "Its lattice has imaginary harmonic phonons at 295 K in r²SCAN, PBEsol and RPBE, of up to 3.8i meV. Whether the real crystal keeps this structure wasn't calculated.", "r²SCAN": 5.38, "PBEsol": 4.54, "LAK": 5.58, "HSE06": 6.12, "r²SCAN with spin–orbit coupling": 4.43}], "agreement": {"margin": 0.05, "all methods": {"on_each_member's_sign": {"agree": 5, "disagree": 1}, "on_each_pair's_order": {"agree": 13, "disagree": 1, "too_close_to_tell": 1}}, "PBEsol against r²SCAN": {"on_each_member's_sign": {"agree": 5, "disagree": 1}, "on_each_pair's_order": {"agree": 15, "disagree": 0}, "mean_difference": -0.235, "mean_absolute_difference_as_percent_of_the_mean_size": 24.6, "mean_absolute_difference_in_changes_between_members_as_percent_of_their_mean_size": 24.3}, "LAK against r²SCAN": {"on_each_member's_sign": {"agree": 6, "disagree": 0}, "on_each_pair's_order": {"agree": 14, "disagree": 1}, "mean_difference": 0.271, "mean_absolute_difference_as_percent_of_the_mean_size": 17.1, "mean_absolute_difference_in_changes_between_members_as_percent_of_their_mean_size": 16.0}, "HSE06 against r²SCAN": {"on_each_member's_sign": {"agree": 6, "disagree": 0}, "on_each_pair's_order": {"agree": 13, "disagree": 1, "too_close_to_tell": 1}, "mean_difference": 0.563, "mean_absolute_difference_as_percent_of_the_mean_size": 29.5, "mean_absolute_difference_in_changes_between_members_as_percent_of_their_mean_size": 26.3}, "r²SCAN with spin–orbit coupling against r²SCAN": {"on_each_member's_sign": {"agree": 6, "disagree": 0}, "on_each_pair's_order": {"agree": 15, "disagree": 0}, "mean_difference": -0.207, "mean_absolute_difference_as_percent_of_the_mean_size": 8.0, "mean_absolute_difference_in_changes_between_members_as_percent_of_their_mean_size": 10.1}}}, {"quantity": "the mean weak-field Hall coefficient at 295 K, for the phonons' own scattering, in 1e-10 m³/C", "methods_and_checks": ["Plane-wave PAW DFT, on perfect crystals at zero pressure, some of which may really be disordered, or stable only at another pressure or temperature. The main method is r²SCAN. The linearised Boltzmann equation was solved at 295 K, at each functional's own 0 K lattice and without spin–orbit coupling, with harmonic phonons and their couplings from density-functional perturbation theory. It leaves out thermal expansion, anharmonicity, defects and all other scattering. The mean is a third of the Hall tensor's trace, and is negative for electrons. Our Hall coefficients missed their lab check, which was fixed beforehand for equal paths. In 15 nonmagnetic compounds at room temperature, two of them silicides and none an aluminide, the main method's differed from the measured ones by a median 59%, with one sign wrong, and 5 of 14 elements' signs were wrong too. For equal times the compounds' differed by 57%, with no sign wrong. With the phonons' own scattering they differed by 39%, with no sign wrong, in the 14 that gave a value. Most of the measurements are of films or were read off figures, and three doubtful ones were left out. Other studies of three of our worst misses, which we looked for only afterwards, differ from those used by up to tenfold and lie nearer to ours, so these figures may overstate our errors up to twofold."], "members": [{"member": "Zr2Cu (I4/mmm)", "note": "Its lattice has imaginary harmonic phonons at 295 K in PBEsol, of up to 0.49i meV. Whether the real crystal keeps this structure wasn't calculated. There's no value in PBEsol.", "r²SCAN": 2.29, "RPBE": 1.41}, {"member": "Zr2Zn (I4/mmm)", "note": "In HSE06 the program warned of a possible lower state, with a gap or unpaired spins, though true metals can get that warning too. None was searched for. Its lattice has imaginary harmonic phonons at 295 K in PBEsol, of up to 3.1i meV. Whether the real crystal keeps this structure wasn't calculated. There's no value in PBEsol.", "r²SCAN": -3.06, "RPBE": -1.73}, {"member": "Zr2Pd (I4/mmm)", "note": "In HSE06 the program warned of a possible lower state, with a gap or unpaired spins, though true metals can get that warning too. None was searched for.", "r²SCAN": 0.79, "PBEsol": 0.841, "RPBE": 0.686}, {"member": "Zr2Ag (I4/mmm)", "r²SCAN": 4.07, "PBEsol": 2.39, "RPBE": 3.45}, {"member": "Zr2Cd (I4/mmm)", "note": "In HSE06 the program warned of a possible lower state, with a gap or unpaired spins, though true metals can get that warning too. None was searched for.", "r²SCAN": 6.46, "PBEsol": 3.79, "RPBE": 5.26}, {"member": "Zr2Au (I4/mmm)", "note": "Its lattice has imaginary harmonic phonons at 295 K in r²SCAN, PBEsol and RPBE, of up to 3.8i meV. Whether the real crystal keeps this structure wasn't calculated. There's no value in r²SCAN, PBEsol and RPBE."}], "agreement": {"margin": 0.05, "all methods": {"on_each_member's_sign": {"agree": 5, "disagree": 0}, "on_each_pair's_order": {"agree": 10, "disagree": 0}}, "RPBE against r²SCAN": {"on_each_member's_sign": {"agree": 5, "disagree": 0}, "on_each_pair's_order": {"agree": 10, "disagree": 0}, "mean_difference": -0.295, "mean_absolute_difference_as_percent_of_the_mean_size": 24.8, "mean_absolute_difference_in_changes_between_members_as_percent_of_their_mean_size": 26.1}, "PBEsol against r²SCAN": {"on_each_member's_sign": {"agree": 3, "disagree": 0}, "on_each_pair's_order": {"agree": 3, "disagree": 0}, "mean_difference": -1.43, "mean_absolute_difference_as_percent_of_the_mean_size": 38.9, "mean_absolute_difference_in_changes_between_members_as_percent_of_their_mean_size": 48.0}}}, {"quantity": "the transverse magnetoresistance at 295 K, in 10 T and for a path of 10 nm, in %", "methods_and_checks": ["Plane-wave PAW DFT, on perfect crystals at zero pressure, some of which may really be disordered, or stable only at another pressure or temperature. The main method is r²SCAN. Every method takes the main one's 0 K lattice. The transport is semiclassical, and the scattering isn't calculated: all states are assumed to have equal paths. It's a mean over three axes at right angles, and has no lab check."], "members": [{"member": "Zr2Cu (I4/mmm)", "note": "Its lattice has imaginary harmonic phonons at 295 K in PBEsol, of up to 0.49i meV. Whether the real crystal keeps this structure wasn't calculated.", "r²SCAN": 2.1, "PBEsol": 2.0, "LAK": 2.3, "HSE06": 2.4, "r²SCAN with spin–orbit coupling": 1.8}, {"member": "Zr2Zn (I4/mmm)", "note": "In HSE06 the program warned of a possible lower state, with a gap or unpaired spins, though true metals can get that warning too. None was searched for. Its lattice has imaginary harmonic phonons at 295 K in PBEsol, of up to 3.1i meV. Whether the real crystal keeps this structure wasn't calculated.", "r²SCAN": 0.93, "PBEsol": 0.82, "LAK": 0.84, "HSE06": 0.81, "r²SCAN with spin–orbit coupling": 0.87}, {"member": "Zr2Pd (I4/mmm)", "note": "In HSE06 the program warned of a possible lower state, with a gap or unpaired spins, though true metals can get that warning too. None was searched for.", "r²SCAN": 0.64, "PBEsol": 0.71, "LAK": 0.61, "HSE06": 0.56, "r²SCAN with spin–orbit coupling": 0.64}, {"member": "Zr2Ag (I4/mmm)", "r²SCAN": 0.86, "PBEsol": 0.89, "LAK": 0.84, "HSE06": 0.72, "r²SCAN with spin–orbit coupling": 0.86}, {"member": "Zr2Cd (I4/mmm)", "note": "In HSE06 the program warned of a possible lower state, with a gap or unpaired spins, though true metals can get that warning too. None was searched for.", "r²SCAN": 1.4, "PBEsol": 1.9, "LAK": 1.3, "HSE06": 1.2, "r²SCAN with spin–orbit coupling": 1.4}, {"member": "Zr2Au (I4/mmm)", "note": "Its lattice has imaginary harmonic phonons at 295 K in r²SCAN, PBEsol and RPBE, of up to 3.8i meV. Whether the real crystal keeps this structure wasn't calculated.", "r²SCAN": 1.1, "PBEsol": 1.1, "LAK": 0.98, "HSE06": 1.0, "r²SCAN with spin–orbit coupling": 0.93}], "agreement": {"margin": 0.01, "all methods": {"on_each_member's_sign": {"agree": 6, "disagree": 0}, "on_each_pair's_order": {"agree": 14, "disagree": 1}}, "PBEsol against r²SCAN": {"on_each_member's_sign": {"agree": 6, "disagree": 0}, "on_each_pair's_order": {"agree": 14, "disagree": 1}, "mean_difference": 0.065, "mean_absolute_difference_as_percent_of_the_mean_size": 11.5, "mean_absolute_difference_in_changes_between_members_as_percent_of_their_mean_size": 39.5}, "LAK against r²SCAN": {"on_each_member's_sign": {"agree": 6, "disagree": 0}, "on_each_pair's_order": {"agree": 14, "disagree": 0, "too_close_to_tell": 1}, "mean_difference": -0.0267, "mean_absolute_difference_as_percent_of_the_mean_size": 8.0, "mean_absolute_difference_in_changes_between_members_as_percent_of_their_mean_size": 20.9}, "HSE06 against r²SCAN": {"on_each_member's_sign": {"agree": 6, "disagree": 0}, "on_each_pair's_order": {"agree": 15, "disagree": 0}, "mean_difference": -0.0567, "mean_absolute_difference_as_percent_of_the_mean_size": 13.4, "mean_absolute_difference_in_changes_between_members_as_percent_of_their_mean_size": 29.7}, "r²SCAN with spin–orbit coupling against r²SCAN": {"on_each_member's_sign": {"agree": 6, "disagree": 0}, "on_each_pair's_order": {"agree": 14, "disagree": 0, "too_close_to_tell": 1}, "mean_difference": -0.0883, "mean_absolute_difference_as_percent_of_the_mean_size": 7.5, "mean_absolute_difference_in_changes_between_members_as_percent_of_their_mean_size": 22.8}}}]}